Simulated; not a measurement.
{"formula": "La6N3SeS2", "space_group": "C2/m", "property": "surface energy and work function", "of": {"face": "(1 0 0)", "termination": "La, with NS at 0.18 Å beneath it as cut"}, "method": {"name": "r²SCAN on a slab", "program": "dft", "known_error": "In our r²SCAN tests, work functions were 0.2 eV too low on average and up to 0.7 (37 faces of 16 crystals), and five elements' mean surface energies within 21% of measurement; compounds' are untested."}, "notes": ["The surface stress is rough: in our test on one face of a metal, it went from 0.8 to 1.9 N/m with the mesh and the thickness.", "The cut breaks 18.9 La–La (3.59 to 3.87 Å), 6.3 La–N (2.61 Å) and 6.3 La–S (2.96 Å) bonds per nm², for the two new faces together.", "The slab is bare and stoichiometric. A learned potential (PET-OMat) chose its cut and starting positions, from which r²SCAN relaxed it. A reconstruction may have been missed, and no other thickness was tried."], "values": {"surface_energy_J_per_m2": 0.7, "work_function_eV": 1.85, "tensile_surface_stress_averaged_over_directions_N_per_m": 1.5, "outer_atoms_move_out_from_slab_middle_A": {"La": -0.12}}, "structure": {"cell": {"a": 17.581, "b": 3.905, "c": 8.114, "beta": 106.37}, "sites": [["La", "4i", 0.1592, 0, 0.1034], ["La", "4i", 0.1776, 0, 0.5643], ["La", "4i", 0.4911, 0, 0.7777], ["N", "2a", 0, 0, 0], ["N", "4i", 0.3322, 0, 0.6689], ["Se", "2c", 0, 0, 0.5], ["S", "4i", 0.3335, 0, 0.1672]], "relaxed_in": "r²SCAN", "starting_structure": "a calculated one from the Alexandria database", "slab": {"atoms": 24, "thickness_A": 16.9, "surface_cell": {"a": 3.9, "b": 8.11, "gamma": 90.0}}}, "ground_state": {"method": "r²SCAN", "program": "dft", "energy_above_hull_meV_per_atom": 17, "magnetic_order": "none"}, "notes_on_the_results": {"notes": ["Another cut of this face gives 0.61 J/m², as the mean of its two sides."]}, "run_times": {"this_property": ["The learned potential PET-OMat, first guess at the structure, which DFT may not use (12 atoms): 11 s on 4 vCPUs (AMD EPYC).", "The learned potential PET-OMat, screening and relaxations of candidate slabs, 3 runs (at most 112 atoms): from 37 s (1 face) to 3.9 min (16 faces) on 16 vCPUs, summing to 5.4 min.", "r²SCAN relaxation in a fixed cell, 6 runs (cell with vacuum, 6 steps): from 35 s (24 atoms, 50 k-points) to 2.4 min (48 atoms, 16 k-points) on 16 vCPUs, summing to 7.5 min.", "r²SCAN single point, 10 runs: from 25 s (12 atoms, 720 k-points) to 2.2 min (48 atoms, 42 k-points, cell with vacuum) on 16 vCPUs, summing to 12 min.", "Together these used 6.5 vCPU-hours.", "These runs were for 6 cuts of its faces together."]}}